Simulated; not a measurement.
{"formula": "YbCo3P2", "space_group": "Pmmn", "property": "electric field gradients and quadrupole couplings", "method": {"name": "r²SCAN", "program": "dft", "known_error": "In our tests on 74 crystals, none a known magnet or with a U, 83 quadrupole couplings lay typically 10% from the measured ones, but small ones can be far off, and in four salts with nearly degenerate d orbitals Fe's Mössbauer splittings were mostly 1.6 to 3 times too large."}, "notes": ["The gradients are for atoms at rest. Vzz is the tensor's principal value of largest size. A coupling is the size of eQVzz/h, for the isotope's tabulated quadrupole moment Q (Stone, IAEA, INDC(NDS)-0833, 2021). A site's number counts its element's sites in the structure's order.", "Spin–orbit coupling is left out, which can move the gradients at and beside Yb. In our tests it moved some heavy elements' by next to nothing, and Bi's in Bi₂Se₃ by over half.", "The gradients are those of the magnetic state, whose order, uneven filling of the orbitals or slight distortion can give a site a gradient or an asymmetry that the structure's symmetry forbids. Where it makes a site's atoms differ, the largest is given. An NQR line leaves out the hyperfine field of that order, which would split it.", "The remaining notes are on the crystal's structure and ground state.", "r²SCAN binds trivalent Yb too weakly, by about 0.6 eV for each Yb atom beyond its usual error, and divalent YbCl₂ by 0.4, in our tests against measurement. It also puts Yb's filled 4f levels too high, which narrows the gap of a compound of divalent Yb or closes it.", "r²SCAN can give a metal moments that are too large, or that the real one lacks, and can choose the wrong order."], "caution": "Some of these results are doubtful; see the notes after them.", "values": {"sites": {"Yb1": {"Vzz_1e21_V_per_m2": null}, "Yb2": {"Vzz_1e21_V_per_m2": null}, "Co1": {"Vzz_1e21_V_per_m2": 1.2, "asymmetry": 0.04, "Vzz_axis": "along a", "isotope": "59Co", "quadrupole_coupling_size_MHz": 12.1, "highest_NQR_line_MHz": 2.6}, "Co2": {"Vzz_1e21_V_per_m2": -2.37, "asymmetry": 0.27, "Vzz_axis": "along c (towards a neighbouring P)", "isotope": "59Co", "quadrupole_coupling_size_MHz": 24.1, "highest_NQR_line_MHz": 5.12}, "Co3": {"Vzz_1e21_V_per_m2": 7.52, "asymmetry": 0.14, "Vzz_axis": "along a", "isotope": "59Co", "quadrupole_coupling_size_MHz": 76.4, "highest_NQR_line_MHz": 16.3}, "Co4": {"Vzz_1e21_V_per_m2": -1.85, "asymmetry": 0.11, "Vzz_axis": "at 53° to its shortest bond (to P)", "isotope": "59Co", "quadrupole_coupling_size_MHz": 18.8, "highest_NQR_line_MHz": 4.03}, "Co5": {"Vzz_1e21_V_per_m2": -2.29, "asymmetry": 0.58, "Vzz_axis": "at 56° to its shortest bond (to P)", "isotope": "59Co", "quadrupole_coupling_size_MHz": 23.2, "highest_NQR_line_MHz": 4.8}, "Co6": {"Vzz_1e21_V_per_m2": -1.6, "asymmetry": 0.6, "Vzz_axis": "at 26° to its shortest bond (to P)", "isotope": "59Co", "quadrupole_coupling_size_MHz": 16.2, "highest_NQR_line_MHz": 3.34}, "P1": {"Vzz_1e21_V_per_m2": 1.09, "asymmetry": 0.02}, "P2": {"Vzz_1e21_V_per_m2": -2.09, "asymmetry": 0.44}, "P3": {"Vzz_1e21_V_per_m2": -2.65, "asymmetry": 0.42}, "P4": {"Vzz_1e21_V_per_m2": -1.6, "asymmetry": 0.5}}}, "structure": {"origin_choice": 2, "cell": {"a": 3.657, "b": 10.415, "c": 12.027}, "sites": [["Yb", "2a", 0.25, 0.25, 0.0246], ["Yb", "4e", 0.25, 0.07, 0.2942], ["Co", "2a", 0.25, 0.25, 0.489], ["Co", "2b", 0.25, 0.75, 0.3435], ["Co", "2b", 0.25, 0.75, 0.7984], ["Co", "4e", 0.25, 0.1304, 0.7914], ["Co", "4e", 0.25, 0.5469, 0.0687], ["Co", "4e", 0.25, 0.5832, 0.5042], ["P", "2b", 0.25, 0.75, 0.1562], ["P", "2b", 0.25, 0.75, 0.6171], ["P", "4e", 0.25, 0.0947, 0.6076], ["P", "4e", 0.25, 0.5587, 0.8836]], "relaxed_in": "r²SCAN", "starting_structure": "a calculated one from the Materials Project"}, "ground_state": {"method": "r²SCAN", "program": "dft", "energy_above_hull_meV_per_atom": 0, "magnetic_order": "ferrimagnetic"}, "notes_on_the_results": {"notes": ["In 10²¹ V/m², Vzz comes out as −0.82 (asymmetry 0.40) at Yb1 and −4.17 (asymmetry 0.52) at Yb2. That isn't given as a value, since the f shell may be partly filled, and this calculation can't be relied on for which of its orbitals are filled.", "By Löwdin's projections, Co2's d orbitals hold 7.88 electrons, and dxy + dx²−y² − (dxz + dyz)/2 − dz² is +0.01, with z along the axis of Vzz; Co3's d orbitals hold 8.02 electrons, and dxy + dx²−y² − (dxz + dyz)/2 − dz² is −0.13, with z along the axis of Vzz; Co5's d orbitals hold 8.01 electrons, and dxy + dx²−y² − (dxz + dyz)/2 − dz² is −0.15, with z along the axis of Vzz. These counts move charge from anions to cations, so they compare only between sites with like neighbours, and to about 0.03 electron. A positive imbalance makes Vzz more positive, but uneven p orbitals, which aren't counted, often outweigh it.", "At P1, P2, P3 and P4, a coarser mesh of k-points may change the gradient by up to a quarter, or by 0.04 × 10²¹ V/m² where it is small.", "The remaining notes are on the crystal's structure and ground state.", "Spin–orbit coupling takes the ground state's density of states at the Fermi level from 0.65 to 1.04 per eV per atom. So large a change may come from a sharp peak, and is then unreliable."]}, "run_times": {"this_property": ["r²SCAN single point with electric field gradients, 2 runs (36 atoms, spin-polarised): 20 min (240 k-points) and 24 min (126 k-points) on 32 vCPUs (Intel Xeon).", "r²SCAN single point (36 atoms, 224 k-points, spin-polarised): 16 min on 32 vCPUs (Intel Xeon).", "Together these used 32 vCPU-hours."]}}